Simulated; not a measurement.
{"formula": "P4S3I2", "space_group": "I-42d", "property": "Bader charges", "method": {"name": "r²SCAN+rVV10, with Bader's analysis of the density", "program": "our DFT code", "known_error": "In our tests on over 100 crystals, our DFT code's and VASP's mean charges of an element differed by 0.01 e in the median, and by about 0.3 e at most, in perchlorates, where our DFT code's match a calculation with all the electrons."}, "notes": ["Sites are numbered by element in the order of the structure's list, and are given only where an element's atoms differ by 0.05 e or more.", "A Bader charge is not an oxidation state: in a salt it's usually smaller, and in an alloy it also counts how the atoms share the space.", "Our own script averages the atoms' charges, and gives any maximum of the density on a bond between two like atoms of a non-metal or metalloid to those atoms.", "The values leave out spin–orbit coupling.", "The remaining notes are on the crystal's structure and ground state.", "In a crystal of molecules, the gap in r²SCAN+rVV10 was typically 35 to 45% narrower than by G₀W₀ in our tests."], "structure": {"cell": {"a": 11.747, "c": 14.921}, "sites": [["P", "16e", 0.0093, 0.136, 0.2225], ["P", "16e", 0.0998, 0.1349, 0.8688], ["S", "8c", 0, 0, 0.3134], ["S", "16e", 0.0807, 0.63, 0.3744], ["I", "16e", 0.1386, 0.2063, 0.4864]], "relaxed_in": "r²SCAN+rVV10", "starting_structure": "a calculated one from the Materials Cloud three-dimensional crystals database, as copied in the data set Massive Atomic Diversity"}, "values": {"mean_charges_e": {"P": 0.51, "S": -0.6, "I": -0.13}, "charges_of_unlike_sites_e": {"P1": 0.61, "P2": 0.41}, "mean_basin_volumes_Å3": {"P": 20.2, "S": 28.0, "I": 46.1}}, "ground_state": {"method": "r²SCAN+rVV10", "program": "our DFT code", "energy_above_hull_meV_per_atom": 0, "magnetic_order": "none"}, "run_times": {"this_property": ["Our DFT code, r²SCAN+rVV10 single point with Bader charges (36 atoms, 75 k-points): 79 s on 16 vCPUs (Intel Xeon)."]}}